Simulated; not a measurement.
{"formula": "NdPmBr3", "space_group": "C2/m", "property": "effective masses", "method": {"name": "r²SCAN+rVV10 without spin–orbit coupling or phonons, as the bare bands' conductivity masses, averaged over each edge's carriers at 300 K", "program": "Our DFT code and BoltzTraP2 26.3.1", "known_error": "We have no test with 4f electrons in the core, and in our tests against HSE06 with spin–orbit coupling, r²SCAN's mean masses were 8% off for the electrons of 12 semiconductors and 13% off for the holes of nine, which were mostly too light."}, "notes": ["A carrier's mass is the harmonic mean over directions.", "The distance to the next band is the least at one k-point, among the states within 0.1 eV of the edge.", "Real 4f levels, which are left out, can lie within the gap, and then take the place of a band edge.", "Coordinates of k are in the reciprocal axes of the conventional cell.", "The remaining notes are on the crystal's structure and ground state.", "Nd and Pm are calculated as trivalent, with their 4f electrons held in the core, so those moments and levels are left out. Their PAW files are pslibrary's, regenerated with an added f projector that was set by agreement with VASP."], "caution": "The crystal's structure or ground state is in some doubt; see the notes after the results.", "structure": {"cell": {"a": 16.217, "b": 4.063, "c": 10.867, "beta": 117.89}, "sites": [["Nd", "4i", 0.1377, 0, 0.2918], ["Pm", "4i", 0.4129, 0, 0.0514], ["Br", "4i", 0.05, 0, 0.7302], ["Br", "4i", 0.2314, 0, 0.1185], ["Br", "4i", 0.3454, 0, 0.4875]], "relaxed_in": "r²SCAN+rVV10", "starting_structure": "a calculated one from the Alexandria database"}, "values": {"electron_mass_mₑ": 1.5, "electron_masses_by_direction_mₑ": {"along b": 0.8, "at 8° from the normal to the ab plane": 1.8, "at 8° from a": 6.2}, "electron_density_of_states_mass_mₑ": 3.1, "effective_density_of_conduction_states_at_300_K_per_cm3": 1.4e+20, "conduction_bottom_at": "zone-boundary point k = (0, 0, 0.5)", "distance_to_the_next_conduction_band_eV": 0.1, "hole_mass_mₑ": 3.0, "hole_masses_by_direction_mₑ": {"along b": 2.1, "at 14° from a": 2.6, "at 14° from the normal to the ab plane": 7.7}, "hole_density_of_states_mass_mₑ": 4.1, "effective_density_of_valence_states_at_300_K_per_cm3": 2.1e+20, "valence_top_at": "near k = (0.03, 0.38, 0.47)", "distance_to_the_next_valence_band_eV": 0.24}, "ground_state": {"method": "r²SCAN+rVV10", "program": "our DFT code", "energy_above_hull_meV_per_atom": 0, "magnetic_order_without_4f_moments": "none"}, "notes_on_the_results": {"notes": ["The remaining notes are on the crystal's structure and ground state.", "The crystal's strongest bonds, judged by their lengths, formed layers before its relaxation, and now form a three-dimensional network.", "Nd is really divalent in salts such as its diiodide, but is held trivalent here. This crystal's salt-forming anions can't take three electrons from each Nd, so it may really hold Nd²⁺, with another gap, volume and energy, or lie above a mixture that does. Going by its neighbours Nd and Sm, Pm is probably divalent in salts such as its diiodide, but is held trivalent here. This crystal's salt-forming anions can't take three electrons from each Pm, so it may really hold Pm²⁺, with another gap, volume and energy, or lie above a mixture that does."]}, "run_times": {"this_property": ["Our DFT code, r²SCAN+rVV10 single point with band energies, 5 runs (10 atoms, 81 k-points): from 7 s (bands at 262 k-points) to 23 s (bands at 320 k-points) on 16 vCPUs, summing to 61 s.", "Our DFT code, r²SCAN+rVV10 single point with band energies (10 atoms, 81 k-points, bands at 1 k-point): 18 s on 4 vCPUs (Intel Xeon).", "BoltzTraP2, band interpolation and Boltzmann transport (10 atoms, 5 bands, 567 irreducible k-points): 5 s on 4 vCPUs (AMD EPYC).", "Together these used 18 vCPU-minutes."]}}